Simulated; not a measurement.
{"formula": "CuZnCoF6", "space_group": "C2/c", "property": "magnetic ground state among collinear orders", "method": {"name": "r²SCAN+U (U = 2.3 eV on Co)", "program": "dft", "known_error": "On oxides and halides with a U in our tests, it told rightly whether a magnet has a net moment or is an antiferromagnet in 158 of 184, missed measured ordered moments by 0.3 μB on average, and gave an order to 10 of 11 that really have none. Its competing phases and elements may have used one too. Put on one zero, their energies agreed within 0.13 meV per atom in nine of ten, but about one magnetic run in fifty ended in another state."}, "notes": ["The moments are spins alone, and a site's is that within a sphere whose radius is about 0.4 of its atom's shortest bond.", "A label such as F3 counts that element's sites, in the structure's order."], "caution": "Some of these results are doubtful; see the notes after them.", "structure": {"cell": {"a": 5.088, "b": 9.118, "c": 8.843, "beta": 91.4}, "sites": [["Cu", "4a", 0, 0, 0], ["Zn", "4e", 0, 0.3217, 0.25], ["Co", "4e", 0, 0.653, 0.25], ["F", "8f", 0.1622, 0.1492, 0.3767], ["F", "8f", 0.1791, 0.4908, 0.3724], ["F", "8f", 0.1809, 0.1849, 0.8648]], "relaxed_in": "r²SCAN+U (U = 2.3 eV on Co)", "starting_structure": "a calculated one from the Alexandria database"}, "values": {"magnetic_order": "antiferromagnetic", "kind_of_order_is_decided_in_this_method": false, "net_moment_μB_per_formula_unit": 0.0, "site_moments_μB": {"Cu": [0.78, -0.78], "Co": [2.61, -2.61], "F3": [0.03, -0.03]}, "list_of_orders_from_another_structure_or_filling": [{"order": "spins opposed in half of the Co–Cu pairs at 3.70 Å and 2/3 of the Co–Co pairs at 5.30 Å", "energy_meV_per_magnetic_atom": -51}, {"order": "spins opposed in 1/3 of the Co–Cu pairs at 3.70 Å and 2/3 of the Co–Co pairs at 5.30 Å", "energy_meV_per_magnetic_atom": -50}, {"order": "the ground state's order (spins opposed in 2/3 of the Co–Cu pairs at 3.70 Å and 2/3 of the Co–Co pairs at 5.30 Å)", "energy_meV_per_magnetic_atom": -50}, {"order": "Co opposed to Cu (spins opposed in all of the Co–Cu pairs at 3.70 Å and none of the Co–Co pairs at 5.30 Å)", "energy_meV_per_magnetic_atom": -13.3}, {"order": "parallel spins", "energy_meV_per_magnetic_atom": 0}]}, "ground_state": {"method": "r²SCAN+U", "program": "dft", "energy_above_hull_meV_per_atom": 49}, "notes_on_the_results": {"notes": ["By their coarse meshes of k-points, the list's energies can be several meV off.", "The crystal's relaxation began in space group P-31c with 18 atoms in the primitive cell, and didn't keep that symmetry.", "The magnetic order is undecided, since the lowest states are too close to rank with confidence. One of them has a net moment of 2.0 μB per formula unit, and the values are for another. Spins are opposed in all of the Co–Cu pairs at 3.61 Å and in all at 3.69 Å. The spins form alternating (100) layers, 2.5 Å apart.", "This is the lowest state found from 14 collinear starts. The list's distances and energies, per Cu or Co atom, are from rougher runs with fewer k-points, on the structure to which parallel spins first relaxed. With the two compared states relaxed and with the full k-points, this state lies 19.8 meV per Cu or Co atom below parallel spins. The order that is lowest in the list ends 7.6 meV per Cu or Co atom above this one. The list leaves out further states, from −47 up. In the list, the states at −13.3 and 0 are metals.", "The starting structure's symmetry leaves electrons in a partly filled degenerate level, which this order's lower symmetry splits. Parallel spins weren't found with the same distortion, so the small difference between the two may hold more than a coupling of the spins.", "The list is from before parallel spins gained 123 meV per Cu or Co atom, so its differences hold much of that gain, and aren't couplings of the spins.", "The electrons with a U may settle in several states, and this is the lowest that a search found in this cell.", "The crystal has moments on Cu, which has no U, and in our tests on such compounds the gap in r²SCAN+U was typically a third of HSE06's."]}}